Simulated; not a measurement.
{"formula": "BiSiTe3", "space_group": "R-3", "property": "shifts of the vibrations at Γ with pressure", "method": {"name": "harmonic modes at Γ, from force constants by displacements in r²SCAN+rVV10, in cells with 2% less and more volume, with the shape and atoms relaxed", "program": "The DFT code, with our own scripts for the modes and their slopes", "known_error": "In our tests on 14 insulators without moments, half of 62 measured slopes, all under 10 cm⁻¹ per GPa, were met within 0.4, and nine in ten within 1.1."}, "notes": ["A Grüneisen parameter is −d ln ν/d ln V, and a slope is that times the frequency over the bulk modulus, both at zero pressure and 0 K.", "Under 50 cm⁻¹ neither a Grüneisen parameter nor a slope counts as a value, since a small error in the forces can change them much.", "In our tests, two codes' Grüneisen parameters differed by up to 0.15 for lines above 170 cm⁻¹, and mostly by up to 0.4 for those from 90 to 150, and none under 90 was compared. For a line near 90 cm⁻¹ that pressure softens fast, they were −5.9 and −4.4.", "Polar modes are taken at their transverse frequencies.", "The vibrations are calculated without spin–orbit coupling, which can shift them with such heavy atoms.", "The remaining notes are on the crystal's structure and ground state.", "The ground state's two gaps alone don't show whether spin–orbit coupling has inverted the bands.", "Without spin–orbit coupling, the gap in r²SCAN+rVV10 of a compound of Pb, Bi or Po can be far wider than the real one, as it is in PbTe and Bi₂Te₃.", "With spin–orbit coupling a gap in r²SCAN+rVV10 is usually too narrow, unless the bands are inverted, so it needn't be nearer the real one than the gap without."], "structure": {"cell": {"a": 7.302, "c": 21.84}, "sites": [["Bi", "6c", 0, 0, 0.1671], ["Si", "6c", 0, 0, 0.4471], ["Te", "18f", 0.002, 0.3272, 0.591]], "relaxed_in": "r²SCAN+rVV10", "starting_structure": "a calculated one from the Open Quantum Materials Database"}, "values": {"highest_mode_slope_cm-1_per_GPa": 3.3, "highest_mode_gruneisen_parameter": 0.14, "least_gruneisen_parameter_of_modes_from_50_cm-1": 0.1, "modes": [{"frequency_cm-1": 31, "symmetry": "Ag", "allowed_in": "Raman", "gruneisen_parameter": null, "slope_cm-1_per_GPa": null, "kinetic_energy_and_motion": "Bi 60%, Te 40%"}, {"frequency_cm-1": 64, "symmetry": "Eg", "allowed_in": "Raman", "gruneisen_parameter": 0.3, "slope_cm-1_per_GPa": 0.8, "kinetic_energy_and_motion": "Bi 53%, Te 47%"}, {"frequency_cm-1": 72, "symmetry": "Eu", "allowed_in": "infrared", "gruneisen_parameter": 0.2, "slope_cm-1_per_GPa": 0.8, "kinetic_energy_and_motion": "Te 57%, Bi 37%"}, {"frequency_cm-1": 74, "symmetry": "Ag", "allowed_in": "Raman", "gruneisen_parameter": 2.5, "slope_cm-1_per_GPa": 9.1, "kinetic_energy_and_motion": "Te 60%, Bi 40%; turns Si₂Te₆ groups"}, {"frequency_cm-1": 76, "symmetry": "Au", "allowed_in": "infrared", "gruneisen_parameter": 0.1, "slope_cm-1_per_GPa": 0.4, "kinetic_energy_and_motion": "Te 47%, Bi 30%, Si 23%"}, {"frequency_cm-1": 81, "symmetry": "Eu", "allowed_in": "infrared", "gruneisen_parameter": 1.0, "slope_cm-1_per_GPa": 3.8, "kinetic_energy_and_motion": "Te 73%, Bi 26%; bends Si₂Te₆ groups"}, {"frequency_cm-1": 82, "symmetry": "Eg", "allowed_in": "Raman", "gruneisen_parameter": 0.3, "slope_cm-1_per_GPa": 1.4, "kinetic_energy_and_motion": "Te 90%; bends Si₂Te₆ groups"}, {"frequency_cm-1": 90, "symmetry": "Au", "allowed_in": "infrared", "gruneisen_parameter": 0.6, "slope_cm-1_per_GPa": 2.4, "kinetic_energy_and_motion": "Te 99%; bends Si₂Te₆ groups"}, {"frequency_cm-1": 99, "symmetry": "Eg", "allowed_in": "Raman", "gruneisen_parameter": 0.8, "slope_cm-1_per_GPa": 3.8, "kinetic_energy_and_motion": "Te 68%, Bi 31%; stretches Bi–Te"}, {"frequency_cm-1": 104, "symmetry": "Eu", "allowed_in": "infrared", "gruneisen_parameter": 0.5, "slope_cm-1_per_GPa": 2.5, "kinetic_energy_and_motion": "Te 96%; bends Si₂Te₆ groups"}, {"frequency_cm-1": 105, "symmetry": "Eg", "allowed_in": "Raman", "gruneisen_parameter": 0.7, "slope_cm-1_per_GPa": 3.3, "kinetic_energy_and_motion": "Te 86%; bends Si₂Te₆ groups"}, {"frequency_cm-1": 111, "symmetry": "Ag", "allowed_in": "Raman", "gruneisen_parameter": 0.8, "slope_cm-1_per_GPa": 4.2, "kinetic_energy_and_motion": "Te 100%; bends Si₂Te₆ groups"}, {"frequency_cm-1": 139, "symmetry": "Ag", "allowed_in": "Raman", "gruneisen_parameter": 0.2, "slope_cm-1_per_GPa": 1.7, "kinetic_energy_and_motion": "Te 99%; stretches Si–Te symmetrically"}, {"frequency_cm-1": 139, "symmetry": "Au", "allowed_in": "infrared", "gruneisen_parameter": 0.4, "slope_cm-1_per_GPa": 2.9, "kinetic_energy_and_motion": "Te 66%, Bi 34%; stretches Bi–Te"}, {"frequency_cm-1": 239, "symmetry": "Au", "allowed_in": "infrared", "gruneisen_parameter": 0.18, "slope_cm-1_per_GPa": 2.1, "kinetic_energy_and_motion": "Si 72%, Te 25%; stretches Si–Te symmetrically"}, {"frequency_cm-1": 341, "symmetry": "Eg", "allowed_in": "Raman", "gruneisen_parameter": 0.17, "slope_cm-1_per_GPa": 2.9, "kinetic_energy_and_motion": "Si 90%; stretches Si–Te antisymmetrically"}, {"frequency_cm-1": 344, "symmetry": "Eu", "allowed_in": "infrared", "gruneisen_parameter": 0.17, "slope_cm-1_per_GPa": 2.9, "kinetic_energy_and_motion": "Si 88%; stretches Si–Te antisymmetrically"}, {"frequency_cm-1": 494, "symmetry": "Ag", "allowed_in": "Raman", "gruneisen_parameter": 0.14, "slope_cm-1_per_GPa": 3.3, "kinetic_energy_and_motion": "Si 99%; stretches Si–Si"}], "bulk_modulus_GPa": 21, "percent_change_of_axes_for_1_percent_of_volume": {"a": 0.15, "c": 0.7}}, "ground_state": {"method": "r²SCAN+rVV10", "program": "dft", "energy_above_hull_meV_per_atom": 0, "magnetic_order": "none"}, "notes_on_the_results": {"notes": ["A separate calculation of its harmonic spectrum, by frozen waves, found no imaginary mode at its own wavevectors."]}, "run_times": {"this_property": ["r²SCAN+rVV10 relaxation in a fixed cell, 7 runs (10 atoms, 5×5×5 k-mesh): from 7 s (1 step) to 14 s (5 steps) on 16 vCPUs, summing to 71 s.", "r²SCAN+rVV10 finite-difference Γ-point phonons with their ground state, 4 runs (10 atoms): from 64 s (81 k-points) to 4.2 min (320 k-points) on 16 vCPUs (AMD EPYC), summing to 12 min.", "Together these used 3.4 vCPU-hours."]}}